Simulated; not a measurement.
{"formula": "C16H4N4Cl4", "space_group": "P-1", "property": "band gap under pressure", "method": {"name": "r²SCAN+rVV10, from cells of slightly less and more volume with the shape and atoms relaxed, at 0 K", "program": "dft", "known_error": "In our tests of r²SCAN on nine mostly stiff crystals without moments, the gap's dE/d ln V was on average 1.0 eV from the measured one and its dE/dP 7 meV per GPa, though a soft crystal's error per GPa can be many times that."}, "notes": ["Its molecules, chains or layers are only weakly bound to one another, so the modulus, and any slope per GPa, is rough."], "caution": "Some of these results are doubtful; see the notes after them.", "values": {"gap_slope_with_pressure_meV_per_GPa": -64.1, "gap_slope_with_log_volume_eV": 0.8, "least_direct_gap_slope_with_log_volume_eV": 0.31, "hydrostatic_bulk_modulus_GPa": 12.5}, "structure": {"cell": {"a": 5.737, "b": 6.115, "c": 10.249, "alpha": 81.53, "beta": 76.63, "gamma": 81.67}, "sites": [["C", "2i", 0.093, 0.3786, 0.1596], ["C", "2i", 0.1049, 0.6693, 0.2933], ["C", "2i", 0.1153, 0.9313, 0.4184], ["C", "2i", 0.1225, 0.1071, 0.5033], ["C", "2i", 0.132, 0.369, 0.6288], ["C", "2i", 0.1399, 0.6571, 0.7644], ["C", "2i", 0.2117, 0.5403, 0.1882], ["C", "2i", 0.2497, 0.5324, 0.6608], ["H", "2i", 0.3892, 0.5709, 0.1297], ["H", "2i", 0.4274, 0.5641, 0.6026], ["N", "2i", 0.2346, 0.8265, 0.3182], ["N", "2i", 0.2504, 0.2527, 0.522], ["Cl", "2i", 0.2271, 0.2207, 0.031], ["Cl", "2i", 0.2931, 0.8556, 0.7992]], "relaxed_in": "r²SCAN+rVV10", "starting_structure": "a measured one from the Crystallography Open Database"}, "ground_state": {"method": "r²SCAN+rVV10", "program": "dft", "energy_above_hull_meV_per_atom": 316, "band_gap_eV": 1.69, "magnetic_order": "none"}, "notes_on_the_results": {"notes": ["With 2% less and more volume (steps of 0.02 in ln V), and the shape and atoms relaxed, the pressure changes by +0.27 and −0.23 GPa, which is a bulk modulus of 12.5 GPa. Each 1% of volume changes a by 0.26%, b by −0.01% and c by 0.70%, and the angles too.", "The r²SCAN+rVV10 gap changes by −15 meV when squeezed and by +17 meV when stretched, so dE/d ln V is 0.80 eV and dE/dP is −64.1 meV per GPa.", "The least direct gap changes by −5 meV when squeezed and by +7 meV when stretched, so its dE/d ln V is 0.31 eV and its dE/dP is −24.8 meV per GPa.", "A slope of under 1 eV in the volume is within the method's error, so even its sign is unsure.", "The remaining notes are on the crystal's structure and ground state.", "In our tests on crystals of molecules, so narrow a gap in r²SCAN+rVV10 was typically 25 to 40% narrower than HSE06's, which may itself be too narrow."]}, "run_times": {"this_property": ["r²SCAN+rVV10 relaxation in a fixed cell, 11 runs (28 atoms, 126 k-points): from 14 s (4 steps) to 80 s (8 steps) on 16 vCPUs, summing to 7.8 min.", "r²SCAN+rVV10 single point with band energies, 3 runs (28 atoms, 32 k-points): from 7 s to 13 s (both of those: bands at 62 k-points) on 16 vCPUs, summing to 31 s.", "Together these used 2.2 vCPU-hours."]}}